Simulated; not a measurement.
{"material": "anatase TiO₂ with 1 B for Ti and 1 F for O in 8 formula units, in the lowest arrangement found, stress-free", "wanted": "its permittivity, soft modes and gap, as a capacitor's dielectric", "series": ["anatase TiO₂ with 1 M for Ti and 1 F for O in 8 formula units, in the lowest arrangement found, stress-free: M changes", "anatase TiO₂ with 1 B for Ti in 8 formula units, made neutral, in the lowest arrangement found, stress-free: what makes it neutral changes", "anatase TiO₂ with n times 1 B for Ti and 1 F for O, in the lowest arrangement found, stress-free: the share changes"], "method": "Plane-wave PAW DFT in VASP 6.6.1 (a patched build, r10), at 0 K and without spin, in a neutral periodic cell, Ti₇BO₁₅F. It has a cutoff of 600 eV, mostly the GW potentials, a correction for Pulay stress, and 8 k-points, moved a quarter of a step off Γ. The learned potential PET-MAD relaxed all 5 distinct arrangements of the added and missing atoms. It then searched for distortions from 184 shaken starts, and PBEsol relaxed its lowest 3 minima and went on from the lowest. The arrangements had two searches, of which the second and longer favoured symmetric ones, and replaced the first only if PBEsol put it 3 meV per formula unit lower. Each functional relaxed the atoms and the lattice itself, and went on downhill wherever a vibration at Γ was unstable, alone or with a strain, whose stiffness was taken from the learned potential. So only distortions with this cell's period were tried. Force constants are by central differences: along all 69 directions in PBEsol, and along the soft and polar ones (14 in r²SCAN+rVV10 and 18 in the LDA) in the others, with PBEsol's between the rest. Optical permittivities and Born charges are by perturbation theory, which VASP doesn't have for meta-GGAs. So each permittivity that is labelled r²SCAN+rVV10 has that functional's structure and forces, but PBEsol's optical part and Born charges on that structure. For fields of 1 MV/cm, the atoms are relaxed at fixed strain under the field's forces on their zero-field Born charges, with the symmetry that the field leaves. Gaps are on a finer mesh through Γ. A hybrid's is for the r²SCAN+rVV10 structure, as PBEsol's gap there plus the hybrid's change from it on a coarse mesh. The dielectric-dependent hybrid is PBE0 with its share of exact exchange set to 1 over PBEsol's mean optical permittivity there.", "definitions": "Permittivities are relative and at fixed strain, for one domain with classical ions at 0 K, and have no part from moving walls, hopping defects or carriers. a, b and c are the conventional axes of the ideal anatase structure, as this cell deforms them. Where it shears them, values along a, b and c are along the three perpendicular directions that lie nearest to them. A mean is a third of the trace. A numerical range is for every force constant being 0.1 eV/Å² stiffer or softer, and a permittivity is given as over a value where a direction that carries a dipole is too flat to resolve. The permittivity between two fields is the change in electric displacement over the change in field, each applied to the relaxed cell. An axis's soft mode is the lowest transverse vibration that gives at least a tenth of the ions' permittivity along it, or else the one that gives most. Where several give about a tenth, a slight change in the forces can change which that is. A negative frequency is an imaginary one. A polar distortion is one that allows a polarisation which the ions on their ideal sites wouldn't, and may be only a dopant's off-centring. Shifts are from the nearest ideal sites, less the anions' mean shift. Their polarisation has no part from the electrons, and includes that of the atoms that move around a dopant or vacancy, which isn't ferroelectricity. Space groups hold within 0.012 Å, and coordinations are Hoppe's effective ones. A cell's framework is the bonds of the cations on Ti's sites, up to 1.3 times each one's mean length. The cell counts as its phase while it keeps most of the ideal framework's bonds, gains few others, and keeps roughly its shape, so it may be tilted, distorted, or rebuilt around a dopant.", "known_errors": ["Against measurements, where the first method is judged by marks that were set beforehand. In these checks alone, a cell with any polar distortion counts as having a 1/ε of 0, since none of the measured crystals is ferroelectric.", "1/ε of rutile, anatase, SnO₂ and GeO₂ at room temperature, in r²SCAN+rVV10, PBEsol and the LDA: 7 values are off by a mean 27%, 31% and 21%, or with signs −23%, −31% and −19% (mark 20%). That misses.", "1/ε of rutile, titanates and BaZrO₃ under 50 K, in r²SCAN+rVV10, PBEsol and the LDA: 6 values are off by a mean 32%, 49% and 31%, or with signs −27%, −49% and −2.7% (mark 20%). That misses.", "1/ε between undoped oxides or their axes, in r²SCAN+rVV10, PBEsol and the LDA: 20 changes are off by 23%, 24% and 26% of their mean size (mark 50%); the sign is right in 20, 20 and 20 of 20 (mark 80%). That passes. Scored again afterwards, with each polar cell's own permittivity: 20 changes are off by 24%, 26% and 26% of their mean size; the sign is right in 20, 19 and 20 of 20.", "1/ε with doping or alloying, in rutile, perovskites and MgO, where Al in rutile has only a sign, in r²SCAN+rVV10, PBEsol and the LDA: 7 changes are off by 132%, 122% and 136% of their mean size (mark 50%); the sign is right in 8, 5 and 7 of 10 (mark 80%). That misses. Scored again afterwards, with each polar cell's own permittivity: 7 changes are off by 62%, 72% and 63% of their mean size; the sign is right in 8, 6 and 7 of 10.", "SrTiO₃'s permittivity between ±1 MV/cm at room temperature, from a fit that is probably extrapolated, and which of two directions in rutile a field lowers more, in r²SCAN+rVV10, PBEsol and the LDA: 1 value is off by 39%, 54% and 17%, or with signs 39%, 54% and 17% (mark 30%); the sign is right in 1, 1 and 1 of 1 (mark 100%). That misses.", "Undoped oxides' soft modes at room temperature, in r²SCAN+rVV10, PBEsol and the LDA: 11 values are off by a mean 17%, 27% and 15%, or with signs −14%, −27% and −9% (mark 15%). That misses.", "Undoped oxides' lattice constants at room temperature, in r²SCAN+rVV10, PBEsol and the LDA: 12 values are off by a mean 0.2%, 0.3% and 1.2%, or with signs −0.2%, −0.3% and −1.2% (mark 0.5%). That passes.", "Undoped oxides' optical permittivity, which for the first method is PBEsol's on its structure, in r²SCAN+rVV10, PBEsol and the LDA: 7 values are off by a mean 15%, 16% and 15%, or with signs 15%, 16% and 15% (mark 10%). That misses.", "Undoped oxides' gaps, mostly optical ones, in HSE06, the dielectric-dependent hybrid, r²SCAN+rVV10, PBEsol and the LDA: 18 values are off by a mean 8%, 6%, 29%, 42% and 40%, or with signs −2.6%, 3.0%, −29%, −42% and −40% (mark 10%); 11 changes are off by 38%, 20%, 38%, 48% and 43% of their mean size (mark 50%); the sign is right in 10, 11, 10, 9 and 10 of 11 (mark 80%). That passes.", "A ferroelectric cell's permittivity is that of one frozen domain. So a dopant or strain that makes it more polar can lower it here, and yet raise it at room temperature, by bringing the Curie point nearer. No such permittivity has a check against measurements.", "A finer k-mesh moved a soft mode's force constant by up to 0.1 eV/Å² in rutile, anatase and SrTiO₃, which is about 3% of a permittivity of 100, and 30% of one of 1,000. Equivalent axes can differ by as much. Four cases were repeated whole on finer meshes, which moved their gaps by under 1%.", "In the first 63 repeats in Quantum ESPRESSO, with other potentials, PBEsol's 1/ε differed by a median 3%. Soft crystals differed more: KTaO₃'s permittivity was about 330 here and 2,500 there, and BaO's 109 and 75.", "A doped cell is one arrangement, and not an average over them. So the arrangement, and the cell's shape, can decide the sign of a change, and of a trend with the share.", "The learned potential slightly favours polar forms. Of the first 135 cells that were searched again from another seed, two ended lower, by 1 and 4 meV per formula unit. "], "doubts": ["Some of these results are doubtful; see the notes after them."], "static_permittivity_along_a_b_c": {"r²SCAN+rVV10": [47.4, 35.6, 24.8], "PBEsol": [51.7, 39.9, 25.9], "LDA": [42.9, 33.9, 24.0]}, "mean_static_permittivity": {"r²SCAN+rVV10": 35.9, "PBEsol": 39.1, "LDA": 33.6}, "principal_static_permittivities": {"r²SCAN+rVV10": [24.2, 35.6, 48.0], "PBEsol": [25.4, 39.7, 52.3], "LDA": [23.6, 33.9, 43.3]}, "optical_permittivity_along_a_b_c": {"PBEsol on the r²SCAN+rVV10 structure": [5.98, 5.61, 5.73], "PBEsol": [5.95, 5.59, 5.71], "LDA": [6.02, 5.66, 5.76]}, "along a (the most polarisable axis in PBEsol)": {"static_permittivity's_numerical_range": {"r²SCAN+rVV10": [46.2, 48.9], "PBEsol": [50.3, 53.5], "LDA": [41.9, 44.2]}, "permittivity_between_fields_of_±1_MV_per_cm": {"r²SCAN+rVV10": 46.9, "PBEsol": 51.2, "LDA": 42.7}, "polarisation_gained_in_each_field_uC_per_cm2": {"r²SCAN+rVV10": [4.17, 3.97], "PBEsol": [4.53, 4.36], "LDA": [3.77, 3.61]}, "energy_stored_in_each_field_J_per_cm3": {"r²SCAN+rVV10": [2.09, 1.95], "PBEsol": [2.26, 2.15], "LDA": [1.89, 1.78]}}, "soft_mode_along_a_b_c_per_cm": {"r²SCAN+rVV10": [91, 235, 280], "PBEsol": [89, 224, 391], "LDA": [90, 233, 284]}, "its_share_of_the_ions'_permittivity": {"r²SCAN+rVV10": [0.11, 0.13, 0.16], "PBEsol": [0.12, 0.16, 0.1], "LDA": [0.1, 0.1, 0.1]}, "the_cell's_lowest_and_highest_optical_vibration_per_cm": {"PBEsol": [66, 1269]}, "gap_eV": {"r²SCAN+rVV10": 2.61, "PBEsol": 2.21, "LDA": 2.17, "HSE06": 3.78, "dielectric-dependent hybrid": 3.81}, "dielectric-dependent_hybrid's_share_of_exact_exchange": 0.173, "space_group": {"r²SCAN+rVV10": "P1, with a polar distortion", "PBEsol": "P1, with a polar distortion", "LDA": "P1, with a polar distortion"}, "a_b_c_A": {"r²SCAN+rVV10": [3.776, 3.79, 9.421], "PBEsol": [3.777, 3.792, 9.457], "LDA": [3.743, 3.757, 9.357]}, "angles_deg": {"r²SCAN+rVV10": [91.6, 90.2, 89.4], "PBEsol": [91.8, 90.1, 89.4], "LDA": [91.6, 90.2, 89.5]}, "volume_per_formula_unit_A3": {"r²SCAN+rVV10": 33.69, "PBEsol": 33.85, "LDA": 32.87}, "mean_polar_shift_of_Ti_along_a_b_c_A": {"r²SCAN+rVV10": [0.007, -0.012, -0.038], "PBEsol": [0.008, -0.013, -0.036], "LDA": [0.006, -0.01, -0.038]}, "polarisation_of_the_ions'_shifts_by_formal_charges_uC_per_cm2": {"r²SCAN+rVV10": 22.2, "PBEsol": 21.9, "LDA": 22.6}, "what_explains_them_in_r²SCAN+rVV10": {"by_element": {"B": {"mean_bond_A": 1.379, "shortest_bond_A": 1.364, "coordination": 3.0, "largest_shift_A": 1.13, "mean_PBEsol_born_charge_along_a_b_c_e": [2.88, 2.26, 2.97]}, "Ti": {"mean_bond_A": 1.934, "shortest_bond_A": 1.799, "coordination": 5.7, "largest_shift_A": 0.16, "mean_PBEsol_born_charge_along_a_b_c_e": [6.01, 5.75, 5.58]}, "F": {"largest_shift_A": 0.37, "mean_PBEsol_born_charge_along_a_b_c_e": [-0.87, -3.8, -0.75]}, "O": {"largest_shift_A": 0.46, "mean_PBEsol_born_charge_along_a_b_c_e": [-2.94, -2.58, -2.75]}}, "framework's_bonds": {"ideal": 48, "lost": 3, "new": 0}, "valence_edge": {"over_the_mean_potential_at_the_oxygen_cores_eV": 122.39, "elements'_shares": {"O": 0.95, "Ti": 0.05}}, "conduction_edge": {"over_the_mean_potential_at_the_oxygen_cores_eV": 125.0, "elements'_shares": {"Ti": 0.97}}}, "changes": {"from": "anatase TiO₂, stress-free", "1000 over the mean static permittivity": {"r²SCAN+rVV10": 6.8, "PBEsol": 6.2, "LDA": 7.4, "methods_agree_on_the_sign": "yes"}, "the permittivity between fields of ±1 MV/cm along the most polarisable axis": {"r²SCAN+rVV10": -10.4, "PBEsol": -11.4, "LDA": -10.4, "methods_agree_on_the_sign": "yes"}, "the gap, in eV": {"r²SCAN+rVV10": 0.06, "PBEsol": 0.07, "LDA": 0.06, "HSE06": 0.09, "dielectric-dependent hybrid": 0.31, "methods_agree_on_the_sign": "yes"}}, "r²SCAN+rVV10_structure": {"cell_A": [[3.795, 3.809, -0.059], [3.756, -3.771, 0.048], [0.013, 0.133, -9.42]], "fractional_positions": {"B": "0.1716 0.4732 0.5540", "Ti": "0.4988 0.9996 0.5020; 0.2429 0.2468 0.2462; 0.9770 0.0040 0.0008; 0.2451 0.7571 0.7603; 0.7475 0.2530 0.7344; 0.7291 0.7599 0.2602; 0.5039 0.5000 0.9993", "F": "0.0053 0.5233 0.2523", "O": "0.0573 0.4487 0.6884; 0.9739 0.9732 0.7878; 0.4646 0.9968 0.2915; 0.2591 0.2363 0.0414; 0.2236 0.2782 0.4623; 0.4771 0.0057 0.7142; 0.9727 0.0207 0.2105; 0.2572 0.7152 0.5410; 0.2282 0.7355 0.9599; 0.5245 0.5135 0.7908; 0.7134 0.2522 0.5425; 0.7221 0.7717 0.0400; 0.7387 0.7709 0.4510; 0.7651 0.2699 0.9574; 0.5015 0.4943 0.2117"}}, "notes_on_the_results": {"doubts": ["In r²SCAN+rVV10, PBEsol and the LDA the cell is polar, so its permittivity may be a frozen ferroelectric's, and far from that at room temperature."]}, "run_times": ["a search with the learned potential PET-MAD (24 atoms): 115 s on 16 vCPUs (Intel Xeon).", "a search with the learned potential PET-MAD (24 atoms): 146 s on 32 vCPUs (AMD EPYC).", "PBEsol relaxation in VASP, 4 runs (24 atoms): 123 to 237 s each on 16 vCPUs (AMD EPYC, Intel Xeon).", "PBEsol forces on displaced atoms in VASP, 6 runs (24 atoms): 709 to 1,259 s each on 16 vCPUs (AMD EPYC, Intel Xeon).", "r²SCAN+rVV10 relaxation in VASP (24 atoms): 812 s on 16 vCPUs (Intel Xeon).", "PBEsol permittivity and Born charges by perturbation theory in VASP, 2 runs (24 atoms): 398 to 446 s each on 16 vCPUs (AMD EPYC).", "r²SCAN+rVV10 forces on displaced atoms in VASP, 4 runs (24 atoms): 700 to 1,057 s each on 16 vCPUs (AMD EPYC, Intel Xeon).", "r²SCAN+rVV10 relaxation under constant forces in VASP, 2 runs (24 atoms): 750 to 1,014 s each on 16 vCPUs (AMD EPYC).", "r²SCAN+rVV10 levels on a fine mesh in VASP (24 atoms): 414 s on 16 vCPUs (Intel Xeon).", "PBEsol relaxation under constant forces in VASP, 2 runs (24 atoms): 156 to 171 s each on 16 vCPUs (AMD EPYC, Intel Xeon).", "PBEsol levels on a fine mesh in VASP, 2 runs (24 atoms): 187 to 191 s each on 16 vCPUs (AMD EPYC, Intel Xeon).", "LDA relaxation in VASP (24 atoms): 213 s on 16 vCPUs (AMD EPYC).", "LDA forces on displaced atoms in VASP, 4 runs (24 atoms): 128 to 1,012 s each on 16 vCPUs (AMD EPYC, Intel Xeon).", "LDA permittivity and Born charges by perturbation theory in VASP (24 atoms): 632 s on 16 vCPUs (AMD EPYC).", "LDA relaxation under constant forces in VASP, 2 runs (24 atoms): 97 to 152 s each on 16 vCPUs (AMD EPYC).", "LDA levels on a fine mesh in VASP (24 atoms): 373 s on 16 vCPUs (Intel Xeon).", "HSE06 single point in VASP (24 atoms): 578 s on 32 vCPUs (AMD EPYC).", "dielectric-dependent hybrid single point in VASP (24 atoms): 623 s on 32 vCPUs (AMD EPYC)."]}